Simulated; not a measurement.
{"formula": "NdIr2B2", "space_group": "Fddd", "property": "relaxed structure and formation energy", "method": {"name": "r²SCAN", "program": "our DFT code", "known_error": "On compounds of trivalent lanthanides with 4f in the core in our tests, it missed measured volumes by 1.5% and five formation enthalpies by 0.1 eV per atom on average. Its competing phases and elements may have used one too. Put on one zero, their energies agreed within 0.13 meV per atom in nine of ten, but about one magnetic run in fifty ended in another state."}, "notes": ["A learned potential took the relaxation's first steps, and DFT finished it. No distortion of lower symmetry was looked for, except any that an order of spins or orbitals brings, so the crystal may be unstable against one.", "The values with spin–orbit coupling rest on a further run, with no atom moved. All the others leave it out. In our tests on six compounds, our DFT code and VASP differed by 0.01 eV per atom on average in the coupling's effect on the formation energy. The coupling's change in the states at the Fermi level is from a coarse mesh of k-points, which in our tests left it up to 0.06 per eV per atom off.", "The hull is built from a list of measured and predicted phases of these elements, in the same method. Most of those were relaxed by a learned potential and then loosely by DFT, which in a few left the potential's cell as it was.", "The states at the Fermi level are averaged over about 0.1 eV.", "The formation energy is relative to double hcp Nd, fcc Ir and α-rhombohedral B.", "Nd is calculated as trivalent, with its 4f electrons held in the core, so their moment and levels are left out. Its PAW file is pslibrary's, regenerated with an added f projector that was set by agreement with VASP.", "Holding 4f in the core leaves false steps in formation energy from one lanthanide to the next. The energy above the hull mostly cancels these steps. A frozen 4f shell overstates the lanthanides' contraction. In our r²SCAN tests against measured cells, insulators' volumes were typically 2% too large with Pr or Nd and 1 to 2% too small with Dy to Tm, against 0.5% too large with Y, La or Lu.", "Its values with spin–orbit coupling are our DFT code's without it, plus the changes that VASP finds in r²SCAN, since our DFT code can't add it with our PAW files that hold 4f electrons in the core."], "values": {"formation_energy_eV_per_atom": -0.835, "energy_above_hull_meV_per_atom": 0, "band_gap_eV": 0.0, "states_at_fermi_level_per_eV_per_atom": 0.4, "unenhanced_sommerfeld_coefficient_mJ_per_K2_per_mol_of_atoms": 0.94, "density_g_per_cm3": 12.17, "volume_Å3_per_atom": 15.02, "magnetic_order_without_4f_moments": "none", "formation_energy_with_spin_orbit_eV_per_atom": -0.82, "band_gap_with_spin_orbit_eV": 0.0, "states_at_fermi_level_with_spin_orbit_per_eV_per_atom": 0.4, "dimensions_of_bonding": 3, "is_polar": false, "nearest_neighbours_Å": {"Ir–B": 2.08, "Nd–B": 3.01}, "neighbours": {"Nd": "10 B (2 at 3.01, 4 at 3.12 and 4 at 3.46 Å), 8 Ir (4 at 3.07 and 4 at 3.32 Å) and 4 Nd at 3.84 Å", "Ir": "4 B (2 at 2.08 and 2 at 2.17 Å), 3 Ir (1 at 2.75 and 2 at 2.79 Å) and 4 Nd (2 at 3.07 and 2 at 3.32 Å)", "B": "4 Ir (2 at 2.08 and 2 at 2.17 Å) and 5 Nd (1 at 3.01, 2 at 3.12 and 2 at 3.46 Å)"}, "lowest_mixture_of_other_formulas": [{"formula": "Nd2Ir5B4", "space_group": "Fmmm", "share_of_atoms": 0.85, "formation_energy_eV_per_atom": -0.797, "structure_is_from": "OQMD"}, {"formula": "NdB4", "space_group": "P4/mbm", "share_of_atoms": 0.114, "formation_energy_eV_per_atom": -0.63, "structure_is_from": "the Materials Project"}, {"formula": "Nd5Ir3", "space_group": "P4/ncc", "share_of_atoms": 0.036, "formation_energy_eV_per_atom": -0.693, "structure_is_from": "the Materials Project"}], "energy_above_that_mixture_meV_per_atom": -61}, "structure": {"origin_choice": 2, "cell": {"a": 6.052, "b": 9.384, "c": 10.576}, "sites": [["Nd", "8a", 0.125, 0.125, 0.125], ["Ir", "16g", 0.125, 0.125, 0.4948], ["B", "16f", 0.125, 0.4461, 0.125]], "relaxed_in": "r²SCAN", "before_relaxation": {"source": "a calculated one from the Materials Project", "space_group": "Fddd", "origin_choice": 2, "cell": {"a": 6.016, "b": 9.399, "c": 10.674}, "sites": [["Nd", "8a", 0.125, 0.125, 0.125], ["Ir", "16g", 0.125, 0.125, 0.4954], ["B", "16f", 0.125, 0.4465, 0.125]]}}, "notes_on_the_results": {"notes": ["Learned potentials relaxed some other structures of this formula and put them higher, and DFT didn't calculate them, so one may still be lower. The nearest are in space groups P2_1/c and I4/mmm, and are estimated to lie about 30 and 95 meV per atom higher.", "The relaxed crystal is itself among the listed phases, one from the Materials Project, and the Materials Project or the COD lists a sample in its space group.", "No lower state came from starting with parallel or opposed spins."]}, "run_times": {"relaxation_and_ground_state": ["The learned potential PET-OMat, first guess at the structure, which DFT may not use (10 atoms): 13 s on 4 vCPUs (Intel Xeon).", "Our DFT code, r²SCAN single point, 8 runs (10 atoms): from 7 s (4×4×4 k-mesh, spin-polarised) to 17 s (240 k-points, spin-polarised, light settings) on 4 vCPUs (AMD EPYC), summing to 1.7 min.", "Our DFT code, r²SCAN single point, 4 runs (20 atoms, spin-polarised, light settings): from 14 s (120 k-points) to 26 s (128 k-points) on 16 vCPUs (AMD EPYC), summing to 82 s.", "Our DFT code, r²SCAN relaxation (10 atoms, 256 k-points, 7 steps): 10 s on 16 vCPUs (AMD EPYC).", "Our DFT code, r²SCAN single point with band energies (10 atoms, 7×7×7 k-mesh, bands at 258 k-points): 14 s on 16 vCPUs (AMD EPYC)."]}}